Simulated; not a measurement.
{"formula": "Pt3In2As", "space_group": "Cmcm", "property": "Bader charges", "method": {"name": "r²SCAN, with Bader's analysis of the density", "program": "our DFT code", "known_error": "In our tests on over 100 crystals, our DFT code's and VASP's mean charges of an element differed by 0.01 e in the median, and by about 0.3 e at most, in perchlorates, where our DFT code's match a calculation with all the electrons."}, "notes": ["A Bader charge is not an oxidation state: in a salt it's usually smaller, and in an alloy it also counts how the atoms share the space.", "Our own script averages the atoms' charges, and gives any maximum of the density on a bond between two like atoms of a non-metal or metalloid to those atoms.", "Electrons between the atoms, as in an electride, count as an atom's unless the density has a maximum there.", "The values leave out spin–orbit coupling."], "structure": {"cell": {"a": 12.185, "b": 6.863, "c": 5.491}, "sites": [["Pt", "4a", 0, 0, 0], ["Pt", "8e", 0.3555, 0, 0], ["In", "8g", 0.1792, 0.1555, 0.25], ["As", "4c", 0, 0.6885, 0.25]], "relaxed_in": "r²SCAN", "starting_structure": "a calculated one from the Alexandria database"}, "values": {"mean_charges_e": {"Pt": -0.68, "In": 0.88, "As": 0.26}, "mean_basin_volumes_Å3": {"Pt": 21.3, "In": 17.3, "As": 16.3}}, "ground_state": {"method": "r²SCAN", "program": "our DFT code", "energy_above_hull_meV_per_atom": 44, "magnetic_order": "none"}, "run_times": {"this_property": ["Our DFT code, r²SCAN single point with Bader charges (12 atoms, 441 k-points): 13 s on 16 vCPUs (AMD EPYC)."]}}